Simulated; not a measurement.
{"formula": "DyCu3Fe4O12", "space_group": "Im-3", "property": "magnetic ground state among collinear orders", "method": {"name": "r²SCAN+U (U = 2.5 eV on Fe)", "program": "our DFT code", "known_error": "On oxides and halides with a U in our tests, it told rightly whether a magnet has a net moment or is an antiferromagnet in 158 of 184, missed measured ordered moments by 0.3 μB on average, and gave an order to 10 of 11 that really have none. Its competing phases and elements may have used one too. Put on one zero, their energies agreed within 0.13 meV per atom in nine of ten, but about one magnetic run in fifty ended in another state."}, "notes": ["The moments are spins alone, and a site's is that within a sphere whose radius is about 0.4 of its atom's shortest bond.", "The measured crystal that matches it was made under high pressure, and may be only metastable at normal pressure.", "Dy is calculated as trivalent, with its 4f electrons held in the core, so their moment and levels are left out. Its PAW file is pslibrary's, regenerated with an added f projector that was set by agreement with VASP.", "r²SCAN binds monovalent Cu in oxides too weakly against divalent Cu and the metal, by about 0.1 eV for each Cu atom in our test against measurement. So it makes Cu₂O unstable against CuO and Cu, though the real one is stable.", "In our tests on oxides, the gap in r²SCAN with a U missed measured ones by 0.5 eV on average, and was about as often too wide as too narrow."], "caution": "Some of these results are doubtful; see the notes after them.", "values": {"magnetic_order_without_4f_moments": "antiferromagnetic", "kind_of_order_is_decided_in_this_method": true, "net_moment_without_4f_moments_μB_per_formula_unit": 0.0, "site_moments_without_4f_moments_μB": {"Fe": [3.9, -3.9]}, "list_of_orders": [{"order": "the ground state's order (spins opposed in all of the Fe–Fe pairs at 3.68 Å and none at 5.21 Å)", "energy_meV_per_magnetic_atom": -198}, {"order": "spins opposed in 2/3 of the Fe–Fe pairs at 3.68 Å and 2/3 at 5.21 Å", "energy_meV_per_magnetic_atom": -140}, {"order": "spins opposed in 1/3 of the Fe–Fe pairs at 3.68 Å and half at 5.21 Å", "energy_meV_per_magnetic_atom": -73}, {"order": "spins opposed in 1/3 of the Fe–Fe pairs at 3.68 Å and 2/3 at 5.21 Å", "energy_meV_per_magnetic_atom": -72}, {"order": "parallel spins", "energy_meV_per_magnetic_atom": 0}]}, "structure": {"cell": {"a": 7.361}, "sites": [["Dy", "2a", 0, 0, 0], ["Cu", "6b", 0, 0.5, 0.5], ["Fe", "8c", 0.25, 0.25, 0.25], ["O", "24g", 0, 0.1646, 0.3082]], "relaxed_in": "r²SCAN+U (U = 2.5 eV on Fe)", "starting_structure": "a measured one from the Crystallography Open Database"}, "ground_state": {"method": "r²SCAN+U", "program": "our DFT code", "energy_above_hull_meV_per_atom": 24}, "notes_on_the_results": {"notes": ["By their coarse meshes of k-points, the list's energies can be several meV off.", "Spins are opposed in all of the Fe–Fe pairs at 3.68 Å and in none at 5.21 Å. The spins form alternating (111) layers, 2.1 Å apart.", "This is the lowest state found from nine collinear starts. The list's distances and energies, per Fe, are from rougher runs with fewer k-points, on the structure relaxed from parallel spins. With the two compared states relaxed and with the full k-points, this state lies 200 meV per Fe below parallel spins. The list leaves out the state without moments, which lies at +1905. In the list, the states at −72 and 0 are metals."]}}